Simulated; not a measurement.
{"formula": "BaAu2(SO4)4", "space_group": "C2/m", "property": "lattice thermal conductivity", "of": {"temperature_K": 300}, "method": {"name": "the phonons' Boltzmann equation with three-phonon, four-phonon and isotope scattering, and wave-like tunnelling between branches, on forces from r²SCAN", "program": "The DFT code, and phono3py 4.13, with our own scripts for the force constants, the four-phonon rates and the isotopes' scattering", "known_error": "In our test of r²SCAN near 300 K on 44 crystals that are bonded in three dimensions, it lay typically 13% above single crystals' measured values and 50% above polycrystals', and one in ten was off by a factor of 2. Our first tests had four-phonon rates from the quartic constants alone. With this record's method, on r²SCAN's or r²SCAN+rVV10's forces from the DFT code, 68 crystals' conductivities near 300 K lay a median of 12% above their measured values, and missed them by a factor of 1.3 on average. Most of those have no molecular ion."}, "notes": ["The crystal is taken as perfectly ordered, and any mixing of its elements on one kind of site, as in a solid solution, would usually lower the conductivity, and greatly if their masses differ widely.", "The conductivity is a mean over directions, for the perfect lattice as it is at 0 K, whether or not that survives to this temperature.", "The force constants were fitted to the forces in 70 randomly displaced supercells, with Born charges found by perturbation theory with r²SCAN.", "The strongest bonds set the cubic forces' share, which says little of a loosely held atom.", "The carriers' medians are weighted by the heat that each mode carries, and that of the free path needn't be the product of the other two. These medians follow whichever modes still carry the heat, so more scattering can raise them.", "The carriers' speed along a direction is only its part that way, and the figures that name no direction are of the mean.", "Branches are counted from the lowest at each wavevector.", "The phonons' mesh has 250 wavevectors, and a listed mode's share of the heat is that of all its equivalent wavevectors together. The modes nearest Γ also stand for the longer waves that the mesh misses, so their shares, and those of the lowest frequencies, depend on the mesh.", "Tunnelling between branches is in the conductivity, and is left out of the shares of the heat and of the medians.", "The grains' walls are taken to scatter every phonon. The values by axis within one grain have the bulk crystal's tunnelling.", "An element's sites are numbered in the order in which the structure lists them.", "Wavevectors q are in the reciprocal axes of the conventional cell.", "The values leave out spin–orbit coupling.", "The remaining notes are on the crystal's structure and ground state.", "In our tests on compounds of Rh, Ir, Pd, Pt or Au with oxygen or a halogen, the gap in r²SCAN was typically 30 to 50% narrower than HSE06's, which may itself be too wide."], "structure": {"cell": {"a": 9.74, "b": 9.14, "c": 9.209, "beta": 112.21}, "sites": [["Ba", "2a", 0, 0, 0], ["Au", "2c", 0, 0, 0.5], ["Au", "2d", 0, 0.5, 0.5], ["S", "8j", 0.1579, 0.2494, 0.7262], ["O", "8j", 0.0208, 0.3483, 0.6634], ["O", "8j", 0.1369, 0.1637, 0.8474], ["O", "8j", 0.1583, 0.1515, 0.5909], ["O", "8j", 0.2077, 0.1662, 0.23]], "relaxed_in": "r²SCAN", "starting_structure": "a calculated one from the Materials Project"}, "values": {"conductivity_W_per_m_K": 1.8, "conductivity_by_axis_W_per_m_K": {"a": 0.72, "b": 3.4, "c": 1.1}, "principal_conductivities_W_per_m_K": [0.64, 1.5, 3.4], "isotopically_pure_conductivity_W_per_m_K": 1.8, "conductivity_in_100_nm_grains_W_per_m_K": 1.6, "conductivity_by_axis_within_one_100_nm_grain_W_per_m_K": {"a": 0.59, "b": 2.9, "c": 0.96}, "frequency_below_which_heat_is_carried_in_100_nm_grains_cm-1": {"50%": 53, "90%": 402}, "percent_of_heat_by_the_lowest_three_branches_in_100_nm_grains": 49, "lattice_thermal_diffusivity_mm2_per_s": 1.1, "isochoric_heat_capacity_MJ_per_m3_K": 1.63, "heat_carriers": {"median_free_path_nm": 11, "median_speed_km_per_s": 1.8, "median_lifetime_ps": 6.3, "percent_of_heat_capacity_that_carries_half_the_heat": 2.6}, "heat_carriers_along_the_best_direction": {"median_speed_km_per_s": 1.7, "median_lifetime_ps": 5.0, "percent_of_heat_capacity_that_carries_half_the_heat": 2.7}, "heat_carriers_along_the_worst_direction": {"median_speed_km_per_s": 0.89, "median_lifetime_ps": 7.5, "percent_of_heat_capacity_that_carries_half_the_heat": 1.1}, "frequency_below_which_heat_is_carried_cm-1": {"50%": 43, "90%": 331}, "percent_of_heat_by_frequency_cm-1": {"0 to 100": 73, "100 to 200": 7, "200 to 300": 8, "300 to 400": 3, "400 to 500": 2, "500 to 600": 3, "over 600": 4}, "percent_of_heat_by_branch": {"1": 13, "2": 17, "3": 26, "4": 5, "5": 5, "6": 3, "7 to 69": 32}, "modes_that_carry_the_most_heat": [{"branch": 3, "at": "q = (0, 1/5, 0)", "equivalent_wavevectors": 2, "frequency_cm-1": 34, "speed_km_per_s": 4.4, "lifetime_ps": 20, "percent_of_heat": 3.7}, {"branch": 3, "at": "q = (1/5, 1/5, −1/5)", "equivalent_wavevectors": 4, "frequency_cm-1": 36, "speed_km_per_s": 4.2, "lifetime_ps": 12, "percent_of_heat": 3.4}, {"branch": 3, "at": "q = (1/5, 0, 0)", "equivalent_wavevectors": 2, "frequency_cm-1": 25, "speed_km_per_s": 3.5, "lifetime_ps": 22, "percent_of_heat": 2.4}, {"branch": 3, "at": "q = (0, 0, 1/5)", "equivalent_wavevectors": 2, "frequency_cm-1": 26, "speed_km_per_s": 3.3, "lifetime_ps": 20, "percent_of_heat": 2.1}, {"branch": 3, "at": "q = (1/5, 1/5, 0)", "equivalent_wavevectors": 4, "frequency_cm-1": 39, "speed_km_per_s": 3.5, "lifetime_ps": 10, "percent_of_heat": 2.0}, {"branch": 2, "at": "q = (0, 1/5, 1/5)", "equivalent_wavevectors": 4, "frequency_cm-1": 23, "speed_km_per_s": 2.0, "lifetime_ps": 27, "percent_of_heat": 1.8}, {"branch": 2, "at": "q = (1/5, 1/5, 0)", "equivalent_wavevectors": 4, "frequency_cm-1": 23, "speed_km_per_s": 2.2, "lifetime_ps": 19, "percent_of_heat": 1.4}, {"branch": 3, "at": "q = (2/5, 1/5, −1/5)", "equivalent_wavevectors": 4, "frequency_cm-1": 41, "speed_km_per_s": 3.3, "lifetime_ps": 9.4, "percent_of_heat": 1.3}], "heat_capacity_weighted_anharmonic_linewidth_percent_of_frequency": 1.8, "cubic_forces_at_classical_thermal_displacements_percent_of_harmonic": 13, "four_phonon_percent_of_heat_carrying_phonons_scattering": 10, "tunnelling_percent_of_conductivity": 9}, "ground_state": {"method": "r²SCAN", "program": "dft", "energy_above_hull_meV_per_atom": 0, "magnetic_order": "none"}, "notes_on_the_results": {"notes": ["The isotopes' scattering is by Tamura's formula, with each atom's density of modes from our own sum over 14,492 wavevectors, in place of phono3py's widths.", "The four-phonon rates are our own sum of the golden rule. Beside the quartic constants, their amplitude has the cubic ones in second order, which cancel much of the quartic term where stiff bonds swing.", "Resonances, which the three-phonon rates already count, are subtracted from the four-phonon ones, and a rate that then falls below zero is set to zero.", "The direction of the lowest principal value lies 18° from a.", "The conductivity would be 11% higher without four-phonon scattering, and unchanged in the relaxation-time approximation.", "Our own correction for the longest sound waves, which phono3py's mesh samples poorly, gives 10% of the conductivity.", "Tunnelling isn't calculated again for the mean values without four-phonon scattering, with one isotope of each element and in grains, but is held at 0.16 W/(m K).", "By the fitted force constants, the lowest optical mode at Γ is 67 cm⁻¹, with 35% of its kinetic energy on O (16% on O2 and 12% on O4), 35% on Au (22% on Au2 and 12% on Au1) and 27% on Ba; and the lowest mode of the waves that double the cell, at q = (0, 0, 1/2), is 26 cm⁻¹, moving the atoms mostly along a, with 47% of its kinetic energy on O (19% on O2 and 18% on O4), 33% on Ba and 20% on S. Under 40 cm⁻¹ the fit can be off by tens of cm⁻¹, and can hide a weak instability.", "A separate calculation of its harmonic spectrum, by frozen waves, found no imaginary mode at its own wavevectors."]}, "run_times": {"this_property": ["Drawing of randomly displaced supercells: 3 s on 4 vCPUs (AMD EPYC).", "r²SCAN single point, 70 runs: from 9 s (92 atoms, 2 k-points) to 31 s (115 atoms, 6 k-points) on 16 vCPUs (AMD EPYC), summing to 20 min.", "r²SCAN single point, 4 runs (115 atoms, 1 k-point): 18 to 23 s each on 4 vCPUs (AMD EPYC), summing to 80 s.", "r²SCAN DFPT permittivity and Born charges with their ground state (23 atoms, 45 k-points, further k-points of its own for the field's response): 30 s on 16 vCPUs (AMD EPYC).", "phono3py and our own script, phonon Boltzmann transport with three-phonon scattering and randomly sampled four-phonon processes, after a fit of force constants to given forces (23 atoms, 250 three-phonon q-points): 14 min on 16 vCPUs (AMD EPYC).", "Together these used 9.1 vCPU-hours."]}}